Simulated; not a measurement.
{"formula": "SnNb2O6", "space_group": "C2/c", "property": "a calculation that gave no result", "of": "the paramagnet's gap, local moments and mass enhancement, from its d electrons' repulsion", "method": {"name": "DFT+DMFT, starting from the crystal as relaxed in r²SCAN", "program": "Quantum ESPRESSO 7.5", "settings": {"double_counting": "following", "bands": "pbesol", "kelvin": 600, "anion_u": true}, "in_general": "Dynamical mean-field theory solves open d shells' density–density repulsion by quantum Monte Carlo, without magnetic order, spin–orbit coupling or correlations between atoms. It starts from DFT, with a fixed U lowering anions' p levels. U is from linear response (±0.5 eV), and J 70% of the atom's. Gaps are mostly within 1 eV of measurement (Fe₂O₃'s is nearly doubled), γ within about threefold. Some Mott insulators stay metallic. This calculation starts from PBEsol's bands. In our tests its gaps on r²SCAN's and PBEsol's bands differed by up to about 0.8 eV, either way. On r²SCAN's its γ was lower in 9 of 10 metals, typically by 15%, and so further below measurement in 8. On r²SCAN's bands over a third of the high-spin oxides of Mn, Fe and Co didn't settle, and so got no values. On PBEsol's, the fluoride MnF₂'s gap is 2 to 4 eV too narrow. Quantum ESPRESSO gives the bands and U. TRIQS gives the orbitals and lattice sums, and w2dynamics the Monte Carlo, which TRIQS repeats. Our own scripts run the loop, fit the self-energy, and derive gaps, masses and γ."}, "notes": ["Its times may leave out other runs that it had begun."], "structure": {"cell": {"a": 17.168, "b": 4.892, "c": 5.586, "beta": 91.4}, "sites": [["Sn", "4e", 0, 0.2273, 0.25], ["Nb", "8f", 0.1699, 0.2407, 0.6749], ["O", "8f", 0.0729, 0.0804, 0.5931], ["O", "8f", 0.1435, 0.4605, 0.9267], ["O", "8f", 0.2192, 0.0607, 0.3508]], "relaxed_in": "r²SCAN", "starting_structure": "a measured one from the Crystallography Open Database"}, "notes_on_the_results": {"notes": ["In PBEsol without spin, the d shell of Nb has under 0.25 states in the nearest 1.5 eV of the filled bands or of the empty ones. That is this method's cut-off, so it finds no open shell to correlate."]}, "run_times": {"this_calculation": ["Quantum ESPRESSO, PBEsol ground state with its orbital projections (18 atoms): 40 s on 16 vCPUs (AMD EPYC)."]}}